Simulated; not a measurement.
{"formula": "Hg3SiSe2F6", "space_group": "P-3m1", "property": "relaxed structure and formation energy", "method": {"name": "r²SCAN+rVV10", "program": "dft", "known_error": "On layered crystals in our tests, it missed measured formation enthalpies by 0.08 eV per atom and volumes by 1.9% on average; but in 131 F-rich crystals, r²SCAN+rVV10, mostly without a U, made every volume smaller than the measured one, by 6% on average. Its competing phases and elements may have used any of our builds. Put on one zero, their energies agreed within 0.13 meV per atom in nine of ten, but about one magnetic run in fifty ended in another state."}, "notes": ["A learned potential took the relaxation's first steps, and DFT finished it. No distortion of lower symmetry was looked for, except any that an order of spins or orbitals brings, so the crystal may be unstable against one.", "The values with spin–orbit coupling rest on a further run, with no atom moved. All the others leave it out.", "The hull is built from a list of measured and predicted phases of these elements, in the same method. Most of those were relaxed by a learned potential and then loosely by DFT, which in a few left the potential's cell as it was.", "The gap of a halide in r²SCAN+rVV10 is typically 25 to 35% too narrow, by our tests."], "values": {"formation_energy_eV_per_atom": -1.992, "energy_above_hull_meV_per_atom": 84, "cohesive_energy_eV_per_atom": 3.47, "band_gap_eV": 3.05, "gap_is_direct": false, "least_direct_gap_eV": 3.41, "density_g_per_cm3": 7.1, "volume_Å3_per_atom": 17.58, "magnetic_order": "none", "formation_energy_with_spin_orbit_eV_per_atom": -1.991, "band_gap_with_spin_orbit_eV": 3.07, "least_direct_gap_with_spin_orbit_eV": 3.42, "dimensions_of_bonding": 2, "is_polar": false, "nearest_neighbours_Å": {"Si–F": 1.7, "Hg–Se": 2.48}, "neighbours": {"Hg": "2 Se at 2.48 Å (180° apart)", "Si": "6 F at 1.70 Å [SiF₆ octahedron]", "Se": "3 Hg at 2.48 Å", "F": "1 Si at 1.70 Å"}, "shortest_distances_of_other_pairs_Å": {"Hg–Hg": 3.69}, "lowest_mixture_of_other_formulas": [{"formula": "Hg3Se2F2", "space_group": "I2_13", "share_of_atoms": 0.583, "formation_energy_eV_per_atom": -0.91, "structure_is_from": "the Materials Project"}, {"formula": "SiF4", "space_group": "I-43m", "share_of_atoms": 0.417, "formation_energy_eV_per_atom": -3.401, "structure_is_from": "the Materials Project"}], "energy_above_that_mixture_meV_per_atom": -44}, "structure": {"cell": {"a": 7.387, "c": 4.465}, "sites": [["Hg", "3e", 0.5, 0, 0], ["Si", "1b", 0, 0, 0.5], ["Se", "2d", "1/3", "2/3", 0.282], ["F", "6i", 0.109, 0.891, 0.2837]], "relaxed_in": "r²SCAN+rVV10", "before_relaxation": {"source": "a calculated one, made by putting other elements into a structure from the Materials Project or the Crystallography Open Database and relaxing it with the learned potential PET-OMat", "space_group": "P-3m1", "cell": {"a": 7.537, "c": 5.061}, "sites": [["Hg", "3e", 0.5, 0, 0], ["Si", "1b", 0, 0, 0.5], ["Se", "2d", "1/3", "2/3", 0.2446], ["F", "6i", 0.1086, 0.8914, 0.3046]]}}, "notes_on_the_results": {"notes": ["The strongest bonds, judged by their lengths, form layers and separate SiF₆ groups, and the shortest contact between those is Se–F at 2.87 Å.", "The formation energy is relative to solid Hg, diamond Si, trigonal Se and F₂ molecules.", "The crystal lies 84 meV per atom above another structure of this formula, one from our own calculations in space group P-3m1 too but with its atoms arranged differently. That structure has a formation energy of −2.077 eV per atom and 16.5 Å³ per atom, and is listed with 12 atoms in its primitive cell. On its own mesh of k-points, that structure's gap is 3.7 eV in r²SCAN+rVV10.", "No moments survive from a start with parallel spins.", "The band gap is indirect, from a point near k = (0, 0.48, 0.26) to Γ. The least direct gap lies at Γ. Here k is in the reciprocal axes of the conventional cell."]}, "run_times": {"relaxation_and_ground_state": ["r²SCAN+rVV10 single point, 2 runs (12 atoms, 36 k-points): 6 s and 11 s (spin-polarised) on 4 vCPUs.", "r²SCAN+rVV10 relaxation (12 atoms, 36 k-points, 8 steps): 25 s on 4 vCPUs (Intel Xeon).", "r²SCAN+rVV10 relaxation (12 atoms, 243 k-points, 2 steps): 7 s on 16 vCPUs (AMD EPYC).", "r²SCAN+rVV10 single point with band energies, 3 runs (12 atoms, 45 k-points): from 10 s (bands at 12 k-points) to 20 s (bands at 55 k-points) on 4 vCPUs (Intel Xeon), summing to 44 s.", "r²SCAN+rVV10+SOC single point with band energies (12 atoms, 36 k-points, bands at 11 k-points): 9 s on 16 vCPUs (AMD EPYC).", "Together these used 10 vCPU-minutes."]}}